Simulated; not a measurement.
{"material": "amorphous Co₇₇Ta₁₂B₁₁", "nominal_atomic_percent": {"B": 11.0, "Co": 77.0, "Ta": 12.0}, "how_its_cells_were_made": "The learned potential PET-OMat-S 1.0 cooled 4 melts of about 100 atoms (starting temperature 3600 to 4300 K) at 100 to 120 K/ps, with its pressure corrected to DFT's, to 45% of their starting temperature, and then to 300 K in a few ps. VASP, in r²SCAN at one k-point, with collinear spin from a ferromagnetic start, then relaxed each glass's atoms and volume at 0 K. So fast a quench leaves more disorder than a real glass has, and the composition may really crystallise or unmix.", "cell": "Number 4 of 4. One cell's values scatter about the glass's.", "atoms_in_the_cell": {"B": 11, "Co": 77, "Ta": 12}, "structure": {"method": "A learned potential's quench, relaxed in r²SCAN by VASP.", "cubic_cell_side_angstrom": 10.339, "positions_angstrom": {"B": [[6.73, 4.34, 7.71], [8.86, 6.6, 8.67], [4.38, 9.04, 6.15], [5.79, 0.49, 8.86], [3.22, 8.28, 8.33], [4.53, 6.16, 4.02], [5.93, 8.79, 3.43], [9.04, 9.32, 0.17], [10.33, 3.23, 10.2], [2.46, 8.78, 3.34], [0.13, 1.04, 2.36]], "Co": [[2.9, 0.5, 0.61], [4.81, 3.56, 7.23], [0.76, 8.32, 7.35], [4.36, 6.25, 8.5], [3.21, 4.05, 8.89], [5.48, 4.38, 9.5], [8.91, 10.18, 1.92], [6.26, 4.75, 1.42], [6.9, 6.18, 8.39], [5.93, 6.74, 0.02], [6.9, 7.31, 4.33], [2.59, 6.08, 4.64], [1.64, 3.89, 5.14], [7.48, 0.05, 7.68], [1.89, 2.07, 9.48], [6.24, 5.12, 3.82], [8.76, 5.1, 7.29], [8.15, 6.08, 2.64], [0.21, 9.49, 3.45], [9.31, 7.54, 4.38], [3.16, 7.41, 6.58], [8.23, 5.5, 5.07], [9.86, 4.62, 1.45], [5.41, 0.24, 4.15], [9.12, 2.16, 1.24], [8.29, 2.87, 7.35], [4.18, 9.34, 2.36], [10.1, 5.29, 9.43], [4.47, 1.32, 2.22], [2.94, 2.74, 3.36], [0.39, 0.29, 0.37], [3.67, 3.15, 0.93], [9.51, 1.76, 9.07], [5.62, 2.81, 3.57], [9.21, 1.21, 3.96], [4.3, 8.06, 4.41], [9.54, 7.84, 1.81], [4.14, 2.0, 5.27], [1.06, 0.68, 7.91], [2.89, 4.98, 6.81], [10.18, 7.77, 9.78], [4.41, 2.08, 9.35], [5.29, 0.11, 0.4], [3.71, 5.58, 0.52], [7.86, 9.48, 3.91], [9.74, 9.53, 5.71], [6.25, 2.49, 0.76], [10.18, 5.23, 3.75], [8.25, 6.35, 0.36], [6.95, 1.01, 2.42], [2.65, 9.83, 6.83], [1.35, 2.4, 1.36], [9.53, 1.2, 6.67], [0.37, 2.95, 3.31], [1.86, 4.75, 2.5], [7.63, 0.51, 10.12], [5.05, 0.6, 6.89], [3.69, 10.31, 8.84], [6.29, 9.08, 5.79], [2.04, 0.56, 2.75], [7.82, 8.29, 9.28], [9.48, 3.38, 5.38], [2.9, 2.07, 7.26], [1.21, 6.54, 0.92], [4.19, 4.7, 2.64], [1.65, 8.83, 1.44], [3.2, 10.27, 4.61], [5.49, 6.94, 2.37], [0.99, 7.16, 3.24], [6.48, 2.29, 8.38], [1.67, 9.2, 9.34], [1.56, 8.48, 5.14], [4.19, 4.28, 4.96], [3.15, 6.97, 2.45], [6.68, 3.74, 5.73], [1.66, 4.37, 0.13], [9.56, 9.75, 8.52]], "Ta": [[7.23, 1.3, 5.41], [5.55, 6.22, 6.22], [8.02, 3.46, 3.11], [8.05, 3.9, 9.8], [6.87, 8.76, 1.29], [1.18, 1.38, 5.22], [8.18, 7.84, 6.74], [1.88, 6.41, 8.78], [3.83, 8.13, 0.2], [5.58, 8.54, 8.24], [0.61, 3.57, 7.73], [0.43, 6.14, 6.14]]}}, "density": {"method": "The volume that VASP's r²SCAN gave after the learned potential's quench.", "known_error": "Against 31 measured amorphous metals it was 3% high on average, and its root-mean-square error in a change was 9%.", "g_per_cm3": 10.3}}